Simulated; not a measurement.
{"formula": "Ba2LaOsO6", "space_group": "C2/m", "property": "relaxed structure and formation energy", "method": {"name": "r²SCAN", "program": "dft", "known_error": "On oxides and halides in our tests, it missed measured formation enthalpies by 0.07 eV per atom and volumes by 1% on average. Its competing phases and elements may have used any of our builds. Put on one zero, their energies agreed within 0.13 meV per atom in nine of ten, but about one magnetic run in fifty ended in another state."}, "notes": ["A learned potential took the relaxation's first steps, and DFT finished it. No distortion of lower symmetry was looked for, except any that an order of spins or orbitals brings, so the crystal may be unstable against one.", "The values with spin–orbit coupling rest on a further run, with no atom moved and the spins started along c. All the others leave it out.", "The hull is built from a list of measured and predicted phases of these elements, in the same method. Most of those were relaxed by a learned potential and then loosely by DFT, which in a few left the potential's cell as it was.", "In our tests the cohesive energies of 22 transition metals missed by 0.4 eV per atom on average, and a compound carries its elements' errors in proportion.", "A label such as O1 counts that element's sites, in the structure's order.", "The formation energy is relative to bcc Ba, double hcp La, hcp Os and O₂ molecules.", "Its gap is called direct or indirect in the zone of the magnetic cell, which is twice as large as the crystal's primitive cell and folds its bands.", "The magnetic orders were compared without spin–orbit coupling, which is strong on Os, and can change which is lowest.", "r²SCAN can choose the wrong magnetic order, or give one to a crystal that really has none."], "caution": "Some of these results are doubtful; see the notes after them.", "values": {"formation_energy_eV_per_atom": -2.677, "energy_above_hull_meV_per_atom": 0, "cohesive_energy_eV_per_atom": 5.99, "band_gap_eV": 0.95, "gap_is_direct": false, "least_direct_gap_eV": 1.16, "density_g_per_cm3": 7.35, "volume_Å3_per_atom": 15.81, "magnetic_order": "antiferromagnetic", "kind_of_order_is_decided_in_this_method": true, "net_moment_μB_per_formula_unit": 0.0, "formation_energy_with_spin_orbit_eV_per_atom": -2.679, "band_gap_with_spin_orbit_eV": 0.89, "dimensions_of_bonding": 3, "is_polar": false, "nearest_neighbours_Å": {"Os–O": 1.97, "La–O": 2.36, "Ba–O": 2.76}, "neighbours": {"Ba": "12 O at 2.76 to 3.36 Å [distorted BaO₁₂ cuboctahedron]", "La": "6 O at 2.36 Å [LaO₆ octahedron]", "Os": "6 O at 1.97 Å [OsO₆ octahedron]", "O1": "1 Os at 1.97 Å, 1 La at 2.36 Å and 4 Ba (1 at 2.76, 2 at 3.05 and 1 at 3.36 Å)", "O2": "1 Os at 1.97 Å, 1 La at 2.36 Å and 4 Ba at 2.84 to 3.26 Å"}, "shortest_distances_of_other_pairs_Å": {"Ba–Os": 3.69, "Ba–La": 3.71}, "lowest_mixture_of_other_formulas": [{"formula": "Ba5Os2O10", "space_group": "Cc", "share_of_atoms": 0.637, "formation_energy_eV_per_atom": -2.366, "structure_is_by_analogy": true}, {"formula": "BaLa2OsO7", "space_group": "P2_1/c", "share_of_atoms": 0.138, "formation_energy_eV_per_atom": -2.79, "structure_is_by_analogy": true}, {"formula": "La2O3", "space_group": "P-3m1", "share_of_atoms": 0.125, "formation_energy_eV_per_atom": -3.683, "structure_is_from": "the Materials Project"}, {"formula": "La2OsO5", "space_group": "I4/m", "share_of_atoms": 0.1, "formation_energy_eV_per_atom": -2.839, "structure_is_by_analogy": true}], "energy_above_that_mixture_meV_per_atom": -41}, "structure": {"cell": {"a": 10.483, "b": 6.042, "c": 6.113, "beta": 125.23}, "sites": [["Ba", "4i", 0.248, 0, 0.7446], ["La", "2a", 0, 0, 0], ["Os", "2d", 0, 0.5, 0.5], ["O", "4i", 0.2735, 0, 0.2207], ["O", "8j", 0.0282, 0.2705, 0.303]], "relaxed_in": "r²SCAN", "before_relaxation": {"source": "a calculated one, made by putting other elements into a structure from the Materials Project or the Crystallography Open Database and relaxing it with the learned potential PET-OMat", "space_group": "C2/m", "cell": {"a": 10.569, "b": 6.107, "c": 6.156, "beta": 125.3}, "sites": [["Ba", "4i", 0.2483, 0, 0.7454], ["La", "2a", 0, 0, 0], ["Os", "2d", 0, 0.5, 0.5], ["O", "4i", 0.2718, 0, 0.2239], ["O", "8j", 0.0252, 0.2698, 0.2981]]}}, "notes_on_the_results": {"notes": ["Through its 12 O, Ba shares faces with 6 Ba, 4 La and 4 Os, and corners with 12 Ba. Through its 6 O, La shares faces with 8 Ba, and corners with 6 Os. Through its 6 O, Os shares faces with 8 Ba, and corners with 6 La.", "Another structure of this formula, one built by analogy with a form of Ba₂SmOsO₆, in space group Fm-3m, lies 6 meV per atom above the crystal.", "The relaxed crystal is itself among the listed phases, one from our own calculations.", "Without a U, the gap in r²SCAN of a compound with moments on an open d shell can be several times too narrow."]}, "run_times": {"relaxation_and_ground_state": ["r²SCAN single point, 7 runs: from 10 s (10 atoms, 4×4×4 k-mesh, light settings) to 32 s (20 atoms, 32 k-points, spin-polarised, light settings) on 4 vCPUs (Intel Xeon), summing to 2.6 min.", "r²SCAN single point, 5 runs (spin-polarised): from 7 s (20 atoms, 32 k-points, light settings) to 30 s (20 atoms, 108 k-points) on 16 vCPUs (Intel Xeon), summing to 70 s.", "r²SCAN relaxation, 2 runs (spin-polarised): 11 s (10 atoms, 5×5×5 k-mesh, 5 steps) and 14 s (20 atoms, 64 k-points, 3 steps) on 16 vCPUs (Intel Xeon).", "r²SCAN single point with band energies, 4 runs (20 atoms, spin-polarised): from 15 s (36 k-points, bands at 14 k-points) to 1.9 min (108 k-points, bands at 225 k-points) on 16 vCPUs (Intel Xeon), summing to 3.2 min.", "r²SCAN+SOC single point with band energies (20 atoms, 36 k-points, bands at 14 k-points): 48 s on 16 vCPUs (Intel Xeon).", "Together these used 99 vCPU-minutes."]}}